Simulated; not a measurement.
{"formula": "Sc3Ir2Zn3", "space_group": "P-62m", "property": "relaxed structure and formation energy", "method": {"name": "r²SCAN", "program": "our DFT code", "known_error": "On alloys and other crystals with few anions or none in our tests, it missed measured formation enthalpies by 0.05 eV per atom and volumes by 1.5% on average. Its competing phases and elements may have used any of our builds. Put on one zero, their energies agreed within 0.13 meV per atom in nine of ten, but about one magnetic run in fifty ended in another state."}, "notes": ["The values with spin–orbit coupling rest on a further run, with no atom moved. All the others leave it out. In our tests on six compounds, our DFT code and VASP differed by 0.01 eV per atom on average in the coupling's effect on the formation energy.", "The hull is built from a list of measured and predicted phases of these elements, in the same method. Most of those were relaxed by a learned potential and then loosely by DFT, which in a few left the potential's cell as it was.", "In our tests the cohesive energies of 22 transition metals missed by 0.4 eV per atom on average, and a compound carries its elements' errors in proportion.", "The states at the Fermi level are averaged over about 0.1 eV.", "The formation energy is relative to hcp Sc (ferromagnetic in r²SCAN, unlike the real metal; the moments lower that metal by about 40 meV per Sc atom), fcc Ir and hcp Zn.", "Our list of phases has no other structure of this formula, so none was compared."], "values": {"formation_energy_eV_per_atom": -0.62, "energy_above_hull_meV_per_atom": 121, "cohesive_energy_eV_per_atom": 4.46, "band_gap_eV": 0.0, "states_at_fermi_level_per_eV_per_atom": 0.78, "unenhanced_sommerfeld_coefficient_mJ_per_K2_per_mol_of_atoms": 1.83, "density_g_per_cm3": 8.37, "volume_Å3_per_atom": 17.75, "magnetic_order": "none", "formation_energy_with_spin_orbit_eV_per_atom": -0.607, "band_gap_with_spin_orbit_eV": 0.0, "states_at_fermi_level_with_spin_orbit_per_eV_per_atom": 0.75, "dimensions_of_bonding": 3, "is_polar": false, "nearest_neighbours_Å": {"Sc–Ir": 2.7, "Zn–Zn": 2.7}, "neighbours": {"Sc": "4 Ir at 2.70 Å, 6 Zn (2 at 3.01 and 4 at 3.02 Å) and 6 Sc (2 at 3.51 and 4 at 3.56 Å)", "Ir": "6 Sc at 2.70 Å and 3 Zn at 2.71 Å", "Zn": "2 Zn at 2.70 Å, 2 Ir at 2.71 Å and 6 Sc (2 at 3.01 and 4 at 3.02 Å)"}, "shortest_distances_of_other_pairs_Å": {"Ir–Ir": 3.51}, "lowest_mixture_of_other_formulas": [{"formula": "Sc4Ir3Zn", "space_group": "R-3m", "share_of_atoms": 0.571, "formation_energy_eV_per_atom": -0.968, "structure_is_by_analogy": true}, {"formula": "ScZn3", "space_group": "Pnma", "share_of_atoms": 0.214, "formation_energy_eV_per_atom": -0.359, "structure_is_by_analogy": true}, {"formula": "ScIrZn4", "space_group": "F-43m", "share_of_atoms": 0.214, "formation_energy_eV_per_atom": -0.517, "structure_is_from": "Alexandria"}], "energy_above_that_mixture_meV_per_atom": 121}, "structure": {"cell": {"a": 6.836, "c": 3.508}, "sites": [["Sc", "3f", 0.4145, 0, 0], ["Ir", "2d", "1/3", "2/3", 0.5], ["Zn", "3g", 0.7722, 0, 0.5]], "relaxed_in": "r²SCAN", "before_relaxation": {"source": "a calculated one from the Alexandria database", "space_group": "P-62m", "cell": {"a": 7.206, "c": 3.209}, "sites": [["Sc", "3f", 0.4129, 0, 0], ["Ir", "2d", "1/3", "2/3", 0.5], ["Zn", "3g", 0.773, 0, 0.5]]}}, "notes_on_the_results": {"notes": ["DFT reaches this structure both by itself and after a learned potential has taken the relaxation's first steps. No distortion of lower symmetry was looked for, except any that an order of spins or orbitals brings, so the crystal may be unstable against one.", "No lower state came from starting with parallel or opposed spins."]}, "run_times": {"relaxation_and_ground_state": ["The learned potential PET-MAD, first guess at the structure, which DFT may not use (8 atoms): 11 s on 4 vCPUs (Intel Xeon).", "Our DFT code, r²SCAN single point, 15 runs: from 7 s (8 atoms, 250 k-points, light settings) to 23 s (8 atoms, 250 k-points, spin-polarised, light settings) on 4 vCPUs (AMD EPYC), summing to 3.3 min.", "Our DFT code, r²SCAN single point, 3 runs (16 atoms, 180 k-points, spin-polarised, light settings): 23 to 25 s each on 16 vCPUs, summing to 73 s.", "Our DFT code, r²SCAN relaxation, 3 runs (8 atoms): from 11 s (144 k-points, 4 steps) to 22 s (297 k-points, 8 steps) on 4 vCPUs (AMD EPYC), summing to 50 s.", "Our DFT code, r²SCAN single point with band energies (8 atoms, 396 k-points, bands at 158 k-points): 20 s on 4 vCPUs (AMD EPYC).", "Our DFT code, r²SCAN single point with density of states (8 atoms, 200 k-points, 1,600-point k-mesh for the density of states): 19 s on 4 vCPUs (AMD EPYC).", "Our DFT code, r²SCAN+SOC single point with density of states (8 atoms, 200 k-points, 1,600-point k-mesh for the density of states): 19 s on 16 vCPUs (AMD EPYC).", "Together these used 45 vCPU-minutes."]}}